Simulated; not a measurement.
{"formula": "Mg2HgS3", "space_group": "Fdd2", "property": "Seebeck coefficient against doping and temperature", "of": {"carriers": "holes"}, "method": {"name": "Boltzmann equation at a constant relaxation time, on HSE06's bands with spin–orbit coupling, as our own script fitted them to its levels and r²SCAN's", "program": "The DFT code and BoltzTraP2 26.3.1", "known_error": "In our only tests with gaps over 1 eV in r²SCAN, on three oxides and TiCoSb, whose gaps reach 2.2 eV, it fell short of all 14 measured coefficients, typically by a third. Our checks add no k-points between the lines that a note describes, so a value can occasionally be off by several times what they show, above all where many bands cross near an edge, as in a supercell."}, "notes": ["Each mass is that of one parabolic band with as many holes and the same conductivity or Seebeck coefficient.", "The values without an axis are for grains of all orientations side by side.", "While one sign of carrier conducts, the coefficient depends on how the relaxation time changes with energy, and not on its length. The second set of values has scattering in proportion to the density of states, which in doped crystals missed measurements by more, nearly always falling short, and sometimes had the wrong sign.", "The highest power factor is sought among the dopings of 10¹⁷ to 10²¹ per cm³ that give the coefficient the carriers' own sign, and leave the Fermi level within 0.5 eV of the gap.", "Doping only moves the Fermi level in the static crystal's bands, which is crude at 10²¹ per cm³. Phonon drag and polarons are left out, and whether the crystal can be so doped or so heated isn't calculated.", "The remaining notes are on the crystal's structure and ground state.", "The gap in r²SCAN is typically 20 to 30% too narrow, by our tests."], "values": {"net_doping_per_cm3": [1e+18, 1e+19, 1e+20, 1e+21], "seebeck_coefficient_microvolt_per_K": {"300 K": [612, 415, 226, 77], "600 K": [707, 509, 313, 135], "900 K": [755, 556, 359, 169]}, "seebeck_coefficient_with_scattering_by_density_of_states_microvolt_per_K": {"300 K": [526, 331, 158, 27], "600 K": [637, 439, 246, 79], "900 K": [694, 496, 300, 118]}, "seebeck_coefficient_by_axis_microvolt_per_K": {"a": {"300 K": [610, 412, 219, 54], "600 K": [686, 488, 291, 109], "900 K": [733, 535, 338, 149]}, "b": {"300 K": [610, 415, 244, 142], "600 K": [776, 578, 384, 199], "900 K": [812, 614, 416, 215]}, "c": {"300 K": [617, 421, 237, 93], "600 K": [723, 525, 329, 147], "900 K": [765, 567, 369, 175]}}, "conductivity_over_relaxation_time_1e18_per_ohm_m_s": {"300 K": [0.019, 0.19, 1.9, 15], "600 K": [0.016, 0.16, 1.5, 13], "900 K": [0.013, 0.13, 1.2, 11]}, "conductivity_over_relaxation_time_by_axis_1e18_per_ohm_m_s": {"a": {"300 K": [0.036, 0.36, 3.5, 23], "600 K": [0.026, 0.26, 2.5, 19], "900 K": [0.019, 0.19, 1.8, 15]}, "b": {"300 K": [0.0035, 0.035, 0.32, 4.0], "600 K": [0.004, 0.04, 0.4, 4.6], "900 K": [0.0044, 0.044, 0.44, 4.6]}, "c": {"300 K": [0.019, 0.19, 1.8, 17], "600 K": [0.017, 0.17, 1.7, 15], "900 K": [0.014, 0.14, 1.4, 13]}}, "fermi_level_below_the_valence_band_top_eV": {"300 K": [-0.11, -0.05, 0.02, 0.13], "600 K": [-0.29, -0.17, -0.05, 0.1], "900 K": [-0.5, -0.32, -0.14, 0.06]}, "conductivity_mass_in_electron_masses": {"300 K": [1.5, 1.5, 1.5, 1.9], "600 K": [1.8, 1.8, 1.9, 2.2], "900 K": [2.2, 2.3, 2.3, 2.6]}, "seebeck_mass_in_electron_masses": {"300 K": [2.5, 2.5, 2.6, 2.7], "600 K": [2.6, 2.6, 2.6, 2.6], "900 K": [2.5, 2.5, 2.5, 2.4]}, "highest_power_factor_over_relaxation_time_1e10_W_per_m_K2_s": {"300 K": 11, "600 K": 24, "900 K": 31}, "doping_at_that_power_factor_per_cm3": {"300 K": 3e+20, "600 K": 7e+20, "900 K": 9e+20}, "seebeck_coefficient_at_that_power_factor_microvolt_per_K": {"300 K": 151, "600 K": 164, "900 K": 178}, "gap_of_these_bands_eV": 2.74}, "structure": {"cell": {"a": 8.116, "b": 24.353, "c": 11.504}, "sites": [["Mg", "8a", 0, 0, 0], ["Mg", "8a", 0, 0, 0.4986], ["Mg", "16b", 0.0015, 0.1657, 0.4978], ["Hg", "16b", 0.0004, 0.3312, 0.4989], ["S", "16b", 0, 0.2455, 0.3684], ["S", "16b", 0.0102, 0.0811, 0.875], ["S", "16b", 0.0092, 0.4173, 0.8775]], "relaxed_in": "r²SCAN", "starting_structure": "a calculated one from the Alexandria database"}, "ground_state": {"method": "r²SCAN", "program": "dft", "energy_above_hull_meV_per_atom": 34, "magnetic_order": "none"}, "notes_on_the_results": {"notes": ["The bands are r²SCAN's, corrected by a fit to HSE06's own levels at 34 k-points. Near the edges the fit misses a point that is left out of it by about 3 meV, on average.", "The bands have a gap of 2.74 eV, against a gap of 2.19 eV in r²SCAN with spin–orbit coupling.", "The sums count the calculated bands' states within 1.2 eV of the band edges, with BoltzTraP2's limit on the Fermi function's argument (fd._FD_XMAX) set to 60. For the second set, our script finds the mean squared velocity at each energy in bins of 0.005 meV, on up to eight randomly shifted k-meshes.", "BoltzTraP2 interpolated the bands from 464 k-points that symmetry leaves distinct, and misses further points near the edges by about 2 meV. The crystal's lattice planes lie up to 12.2 Å apart, so each k-point near a band edge was put on a line of 16 across the zone, at right angles to those planes. As a check, the sums were repeated with lines of half as many, and with a Fourier series that is smoother from one line to the next, each time with other random shifts. That changes the given tables of Seebeck coefficients and conductivities by 2% or less, with a coefficient's size taken as at least 86 μV/K and at most 500."]}, "run_times": {"this_property": ["r²SCAN+SOC single point with band energies, 6 runs (24 atoms, 25 k-points): from 23 s (bands at 4 k-points) to 88 s (bands at 50 k-points) on 16 vCPUs (AMD EPYC), summing to 5.6 min.", "Gaussian-process model of a hybrid's correction to the bands, 3 runs: 1 to 2 s each on 4 vCPUs (Intel Xeon), summing to 4 s.", "HSE06+SOC single point with band energies, 5 runs (24 atoms, 9 k-points, bands at 6 k-points, light settings): 2.1 to 3.5 min each on 32 vCPUs, summing to 14 min.", "r²SCAN+SOC single point with band energies, 5 runs (24 atoms, 25 k-points, bands at 67 k-points): 4.2 to 7.7 min each on 16 vCPUs (Intel Xeon), summing to 28 min.", "BoltzTraP2, band interpolation and Boltzmann transport, 3 runs (24 atoms, 32 bands): from 32 s to 41 s (both of those: 464 irreducible k-points) on 4 vCPUs (AMD EPYC), summing to 1.9 min.", "Together these used 17 vCPU-hours."]}}